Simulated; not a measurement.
{"formula": "NiPd2Cu2", "space_group": "C2/m", "property": "plasma frequency and Fermi velocity", "method": {"name": "r²SCAN", "program": "The DFT code and BoltzTraP2 26.3.1", "known_error": "In our tests on 28 metals, its plasma frequencies missed the measured ones by 13% in the median and were mostly too high, most of all in the magnets Fe and FeSn, at 1.7 and 2.6 times the measured."}, "notes": ["BoltzTraP2 interpolated the bands from 6689 irreducible k-points. The sums over the Fermi surface are at 300 K, without spin–orbit coupling. The plasma frequency is Drude's, unscreened. All electrons are taken to have one mean free path λ, which isn't calculated. Correlations that make electrons heavier are left out.", "These are the figures of the magnetic order that is given, and can change much with that order.", "The remaining notes are on the crystal's structure and ground state.", "r²SCAN can give a metal moments that are too large, or that the real one lacks, and can choose the wrong order."], "values": {"plasma_frequency_eV": 4.94, "rms_fermi_velocity_1e5_m_per_s": 4.63, "resistivity_times_mean_free_path_1e-16_ohm_m2": 11.8, "lowest_plasma_frequency_eV": 4.67, "highest_plasma_frequency_eV": 5.19, "resistivity_times_mean_free_path_along_best_axis_1e-16_ohm_m2": 10.7, "resistivity_times_mean_free_path_along_worst_axis_1e-16_ohm_m2": 13.4, "spin_polarisation_of_current_percent": 46}, "structure": {"cell": {"a": 8.193, "b": 3.719, "c": 5.786, "beta": 133.4}, "sites": [["Ni", "2a", 0, 0, 0], ["Pd", "4i", 0.4055, 0, 0.1986], ["Cu", "4i", 0.1986, 0, 0.5932]], "relaxed_in": "r²SCAN", "starting_structure": "a calculated one from the Alexandria database"}, "ground_state": {"method": "r²SCAN", "program": "dft", "energy_above_hull_meV_per_atom": 67, "magnetic_order": "ferromagnetic"}, "notes_on_the_results": {"notes": ["The plasma frequency is 5.19 eV at 4° from the normal to the ab plane, 4.95 at 4° from a and 4.67 along b, with a root mean square of 4.94.", "The resistivity times λ is 10.7 × 10⁻¹⁶ Ω m² at 5° from the normal to the ab plane, 11.6 along b and 13.4 at 5° from a, with a harmonic mean of 11.8.", "The mean plasma frequency is 4.22 eV for the majority spin and 2.57 eV for the minority spin, which add in squares. In these sums the two spins have 0.15 and 0.41 states per eV and atom, with root-mean-square velocities of 7.61 and 2.82 × 10⁵ m/s. With one relaxation time, the current's spin polarisation is 46%, in favour of the majority spin."]}, "run_times": {"this_property": ["r²SCAN single point with band energies, 20 runs (5 atoms, 1,296 k-points, spin-polarised): from 12 s (bands at 595 k-points) to 27 s (bands at 668 k-points) on 16 vCPUs (AMD EPYC), summing to 7.0 min.", "BoltzTraP2, band interpolation and Boltzmann transport, 3 runs (5 atoms, 10 bands): from 19 s (814 irreducible k-points) to 50 s (2,380 irreducible k-points) on 4 vCPUs (AMD EPYC), summing to 89 s.", "BoltzTraP2, band interpolation and Boltzmann transport (5 atoms, 10 bands, 6,689 irreducible k-points): 1.7 min on 32 vCPUs (AMD EPYC).", "Together these used 2.9 vCPU-hours."]}}